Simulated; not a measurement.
{"formula": "La3Ga2Ge3", "space_group": "Cmcm", "property": "optical response and colour of a metal", "method": {"name": "r²SCAN", "program": "dft", "known_error": "In our tests on 21 metals, its reflectance near 633 nm missed the measured one by 4 percentage points in the median, but by 19 to 28 in copper, TiN and AuAl₂, and in an earlier test by 38 in VN."}, "notes": ["The spectrum is that of independent particles, without local fields or spin–orbit coupling. The free electrons' damping isn't calculated, but taken as 0.1 eV. The transitions between bands are smeared by 0.1 eV, and their lifetimes, which would smooth peaks and dips, are left out.", "A reflectance is a flat surface's at normal incidence, and the colour is that of its mirror reflection in daylight. They and ε are means over polarisations. The film is free-standing and has that mean ε, and the sunlight is AM1.5G. The sphere is far smaller than the wavelength, and a value for a range is a mean over photon energy. The dip is the lowest clear local minimum from 390 to 750 nm, and its place is only rough.", "r²SCAN misplaces the f levels of La, so the transitions from or to them are unreliable.", "The lowest plasmon is taken as the first energy at which ε₁ rises through zero with an ε₂ under 2, or under 5 if that zero is sharp. The strongest peak of energy loss can lie far higher. Over 8 eV ε₁ often grazes zero, so the plasmon can be many eV wide, and another zero could have counted. Its energy hasn't been tested against measurement."], "structure": {"cell": {"a": 9.883, "b": 7.981, "c": 9.79}, "sites": [["La", "4c", 0, 0.1558, 0.25], ["La", "8e", 0.2971, 0, 0], ["Ga", "8f", 0, 0.1909, 0.5609], ["Ge", "4c", 0, 0.5531, 0.25], ["Ge", "8g", 0.1921, 0.7873, 0.25]], "relaxed_in": "r²SCAN", "starting_structure": "a guess, made by putting other elements into another crystal's structure, and relaxing or resizing it with learned potentials"}, "values": {"unscreened_plasma_energy_of_free_electrons_eV": 2.83, "least_unscreened_plasma_energy_over_polarisations_eV": 2.6, "polarisation_of_plasmon_and_onset": "along c", "lowest_plasmon_eV": 13.67, "interband_onset_eV": null, "reflectance_percent": {"450 nm": 50, "550 nm": 49, "633 nm": 49, "650 nm": 49}, "permittivity_at_633_nm": {"ε1": 6.5, "ε2": 20}, "dip_in_reflectance": {"wavelength_nm": 400, "reflectance_percent": 48}, "interband_ε2": {"0.5 eV": 36, "0.75 eV": 32, "1 eV": 25, "1.25 eV": 24, "1.5 eV": 21, "2 eV": 19, "3 eV": 15, "5 eV": 9.5}, "colour_CIELAB": {"L*": 75, "a*": 0, "b*": -1, "C*": 1}, "sunlight_absorbed_by_an_opaque_piece_percent": 48, "daylight_through_a_10_nm_film_percent": 23, "width_of_hyperbolic_range_eV": 0.0, "absorption_of_a_small_sphere_in_water_um2_per_um3": {"400 to 700 nm": 12, "700 to 1350 nm": 5.1}, "mean_interband_ε2_from_800_to_2500_nm": 27}, "ground_state": {"method": "r²SCAN", "program": "dft", "energy_above_hull_meV_per_atom": 12, "magnetic_order": "none"}, "notes_on_the_results": {"notes": ["The free electrons' plasma energy is 2.83 eV (2.7 along a, 2.6 along b and 3.1 along c). The plasmon is given for light polarised along c, where the crystal conducts best. That polarisation's ε₁ first rises through zero at 0.50 eV, but with an ε₂ of 43 that is too damped to count as a plasmon. The lowest zero that is sharp, or has little loss, is the plasmon at 13.67 eV.", "For light polarised along c, the ε₂ of the transitions between bands is already over 1 at 0.3 eV, the lowest energy that is looked at, so no onset is given. A clear window, in which it stays under 1 just above the plasmon, is looked for only where the plasmon lies under 5 eV.", "At 633 nm, depending on the polarisation, it reflects 48% along a, 50% along b and 49% along c, a contrast of 2 points.", "The absorption of a small sphere of it in water has no strong, clear peak between 0.5 and 5 eV, but rises to 55 μm² per μm³ by 5 eV. The sphere's plasmon needs ε₁ near −3.5 and a small ε₂.", "From 3.21 eV to 3.74 eV, ε₁ is negative for one polarisation and positive for another, and that is the widest of several such stretches. But to count as hyperbolic it has to be larger in size than ε₂ in both, and no such range is 0.05 eV wide. Within that stretch it comes nearest at 3.43 eV, where ε is 0.29 + 16i along a, −2.3 + 15i along b and 2.6 + 17i along c."]}, "run_times": {"this_property": ["r²SCAN single point with independent-particle optics (16 atoms, 192 k-points, 48-point k-mesh for the optics, 282 bands, k·p interpolation between the k-points): 82 s on 16 vCPUs (AMD EPYC)."]}}